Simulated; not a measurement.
{"formula": "SmAm4Se5", "space_group": "R-3m", "property": "magnetic ground state among collinear orders", "method": {"name": "r²SCAN+rVV10", "program": "our DFT code", "known_error": "On compounds of Ce, Yb and the actinides in our tests, it told rightly whether a magnet has a net moment or is an antiferromagnet in 29 of 41, and gave moments to 30 of 43 that have no magnetic order."}, "notes": ["The moments are spins alone, and a site's is that within a sphere whose radius is about 0.4 of its atom's shortest bond.", "A label such as Am1 counts that element's sites, in the structure's order.", "The values with spin–orbit coupling rest on a further run, with no atom moved and the spins started along c. All the others leave it out. That run, and the one without it on the same k-points, are VASP's in r²SCAN, since our DFT code can't add it with our PAW files that hold 4f electrons in the core. VASP's hold them there too.", "The polarisation is averaged over about 0.1 eV.", "Nearly all the compounds of Am from which the hull is built are copies of like elements' compounds, so a missing competing phase is likelier than usual.", "Sm is calculated as trivalent, with its 4f electrons held in the core, so their moment and levels are left out. Its PAW file is pslibrary's, regenerated with an added f projector that was set by agreement with VASP.", "A partly filled 5f shell has several states in r²SCAN, and a calculation can end in one that is up to 0.1 eV per atom above the lowest, with another gap and another ranking of the magnetic orders. In our tests, r²SCAN's volumes for metals with moments on americium ran from 4 to 15% too large. In our tests against measurement, r²SCAN bound trivalent americium too weakly, by about 0.8 eV for each Am atom, and tetravalent by 0.4. So it can make americium divalent where it really isn't.", "The moments on americium are the spins alone, without the orbital moment. In trivalent americium, the usual kind, the orbital moment cancels the spin, so americium may really have no moment.", "DFT can miss strong correlation in the 5f bands of americium, so the real states at the Fermi level may be quite different.", "The ground state's values with spin–orbit coupling are our DFT code's without it, plus the changes that VASP finds in r²SCAN, since our DFT code can't add it with our PAW files that hold 4f electrons in the core.", "r²SCAN+rVV10 can give a metal moments that are too large, or that the real one lacks, and can choose the wrong order."], "caution": "Some of these results are doubtful; see the notes after them.", "values": {"magnetic_order_without_4f_moments": "ferromagnetic", "kind_of_order_is_decided_in_this_method": false, "net_moment_without_4f_moments_μB_per_formula_unit": 27.8, "magnetisation_without_4f_moments_T": 1.22, "site_moments_without_4f_moments_μB": {"Am1": 6.47, "Am2": 6.45, "Se1": -0.08, "Se2": -0.08, "Se3": -0.03}, "spin_polarisation_at_fermi_level_percent_without_4f_moments": 38, "with_spin_orbit": {"sizes_of_spin_moments_without_4f_moments_μB": {"Am": 6.24}, "net_spin_moment_without_4f_moments_μB_per_formula_unit": 26.89}, "without_it_on_the_same_k_points": {"sizes_of_spin_moments_without_4f_moments_μB": {"Am": 6.41}, "net_spin_moment_without_4f_moments_μB_per_formula_unit": 27.53}, "list_of_orders": [{"order": "parallel spins", "energy_meV_per_magnetic_atom": 0}, {"order": "spins opposed in none of the Am1–Am2 pairs at 4.24 Å, none of the Am1–Am1 pairs at 4.25 Å, none of the Am1–Am2 pairs at 5.97 Å, none of the Am1–Am1 pairs at 5.98 Å and all of the Am2–Am2 pairs at 7.23 Å", "energy_meV_per_magnetic_atom": 2.0}, {"order": "spins opposed in half of the Am1–Am2 pairs at 4.24 Å, none of the Am1–Am1 pairs at 4.25 Å, half of the Am1–Am2 pairs at 5.97 Å, none of the Am1–Am1 pairs at 5.98 Å and all of the Am2–Am2 pairs at 7.23 Å", "energy_meV_per_magnetic_atom": 7.7}, {"order": "spins opposed in all of the Am1–Am2 pairs at 4.24 Å, all of the Am1–Am1 pairs at 4.25 Å, all of the Am1–Am2 pairs at 5.97 Å, all of the Am1–Am1 pairs at 5.98 Å and all of the Am2–Am2 pairs at 7.23 Å", "energy_meV_per_magnetic_atom": 39}]}, "structure": {"cell": {"a": 4.21, "c": 51.706}, "sites": [["Sm", "3a", 0, 0, 0], ["Am", "6c", 0, 0, 0.2004], ["Am", "6c", 0, 0, 0.3992], ["Se", "3b", 0, 0, 0.5], ["Se", "6c", 0, 0, 0.0993], ["Se", "6c", 0, 0, 0.3011]], "relaxed_in": "r²SCAN+rVV10", "starting_structure": "a guess, made by putting other elements into another crystal's structure, with its cell estimated from like compounds, by learned potentials and a fit to DFT's volumes"}, "ground_state": {"method": "r²SCAN+rVV10", "program": "our DFT code", "energy_above_hull_meV_per_atom": 2}, "notes_on_the_results": {"notes": ["By their coarse meshes of k-points, the list's energies can be several meV off.", "The magnetic order is undecided, since the lowest states are too close to rank with confidence. One of them has opposed spins and no net moment, and the values are for another. The pairs that Se bridges at over 140° are Am–Se–Am at 5.98 Å (180°).", "This is the lowest state found from 19 collinear starts. The list's distances and energies, per Am, are from rougher runs with fewer k-points, on the structure relaxed from parallel spins. With the full k-points, and relaxed only where that promised a gain, the best other state lies 3.4 meV per Am higher. The list leaves out further states, from +7.8 up.", "Spin–orbit coupling takes the ground state's density of states at the Fermi level from 0.28 to 0.38 per eV per atom."]}}